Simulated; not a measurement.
{"material": "amorphous SiO₂/largely crystalline HfO₂ with an oxide layer of 50% Gd and 50% Ho", "family": "dipole layers between amorphous silica and largely crystalline hafnia", "design": {"dopant": "Ho", "codopant": "Gd", "share": 50}, "added_cations_1e14_per_cm2": {"Gd": 3.63, "Ho": 3.63}, "method": "Learned potentials made this structure. NEP89 quenched the two films, and PET-MAD relaxed them, and then, with every mass set to 25 u, melted the middle of the stack at 5000 K, held it at 3200 K for 4.5 ps, cooled it to 1400 K in 9 ps and then to 100 K, and relaxed it. r²SCAN in VASP at 420 eV (PAW, Γ point, dipole correction) then relaxed it for up to 12 steps, towards 0.12 eV/Å. Atoms tagged 0 stayed where the potentials put them, and those tagged 2 moved as one body. A threshold shift is the vacuum step of a blank, which is the same stack with a layer of HfO₂, less this stack's. The learned potential is poor for open 4f shells, so it melted Y in place of Gd, and only the DFT relaxation tells the two apart. There Gd is trivalent, with its 4f electrons held in the core, so their levels are left out of the gap. The learned potential is poor for open 4f shells, so it melted Y in place of Ho, and only the DFT relaxation tells the two apart. There Ho is trivalent, with its 4f electrons held in the core, so their levels are left out of the gap. Our DFT code has no PAW file of Eu, Gd or Yb with 4f in the core, so VASP calculated these cells. The undoped ones are our DFT code's.", "check_against_measurements": "This method missed its check: for six elements, differences between mean shifts were 0.32 V off, where 0.25 was allowed and predicting no change gives 0.44. That supports a large change's direction, and not its size. The other quantities are unchecked. Measured with Gd alone, in other stacks: about −0.35 V from a cap of unknown dose, though +0.11 V without the gate's silicon overlayer (Caraveo-Frescas et al., Applied Physics Letters, 2012). No measured shift was compared for Ho.", "limits": "There is no silicon channel, gate metal or fixed charge, and the layer was put at the interface by hand. The potentials have no explicit long-range electrostatics. PET-MAD's energies favour large dipoles more than r²SCAN's do, so it probably exaggerates differences between layers. The slab's free faces can set its gap. The melt's height is fixed by an assumed volume for each oxide, which the added thickness mostly repeats.", "note": "This is one small glass. Its step scatters from glass to glass by 0.6 to 1.2 V, depending on the layer, so only the mean of many is a prediction. A state's shares are of its weight inside VASP's PAW spheres, and another division would give other shares.", "caution": "Some of these results are doubtful; see the notes after them.", "zero_of_the_shifts": "The blank only adds HfO₂ to HfO₂, which should shift nothing, yet its vacuum step lies 0.26 ± 0.05 V from that of the stack with no layer, for an unknown cause. So the zero of these shifts is unsure by about that much, and those from the blank were mostly more negative than the measured ones.", "threshold_shift_of_all_cells_V": {"mean": -0.358, "standard_error": 0.07, "cells": 127, "mean_from_the_stack_with_no_layer": -0.099}, "r2SCAN": {"vacuum_step_hafnia_less_silica_eV": -1.971, "slab_gap_eV": 3.995, "highest_filled_state_shares": {"O": 0.98, "Si": 0.01, "Hf": 0.0, "Ho": 0.0, "Gd": 0.01}, "lowest_empty_state_shares": {"O": 0.15, "Si": 0.0, "Hf": 0.85, "Ho": 0.01, "Gd": 0.0}, "threshold_shift_V": 0.606, "largest_force_left_eV_per_angstrom": 0.316, "dopants": {"Gd": {"effective_coordination_number": 4.98, "oxygen_bond_angstrom": 2.309, "share_of_its_oxygens_on_Si": 0.89, "share_of_its_oxygens_on_Hf": 0.06}, "Ho": {"effective_coordination_number": 5.32, "oxygen_bond_angstrom": 2.246, "share_of_its_oxygens_on_Si": 0.5, "share_of_its_oxygens_on_Hf": 0.6}}, "Si_O_Si_bridges": 39, "oxygens_on_one_Si": 18, "O_O_bonds": 0}, "structure_from_the_learned_potentials": {"cell_angstrom": [10.5, 10.5, 29.0], "elements": "O O O O O Si Si O Si Si Si Si O O O O O O Si O O O Si O Si Si O Si Si O O O O O O Si O O O O Si O O O O Si Si Si O O O Si Si Si O O O O O O O Si O O O Si O O Si Si O O Hf O O O Hf Hf O O O O Hf O O Hf O O Hf O Hf O O O Hf O O O O O Hf Hf O O O O O O O Hf O O O O O O O Hf Hf Hf Hf O O O O O Hf O O Hf Hf O O Hf Hf O O Hf Hf O Hf Hf O O O O O Ho O O O Ho O O Gd O Ho O Gd Ho O Gd Gd O", "tags": "00011101110100101100001110110011101000110001010010101100001001111000111112211211212111211122221112222112222221121112112221112222221211211211122111111111111111111111", "positions_angstrom": [[0.65, 7.372, 8.505], [7.923, 1.244, 8.734], [8.606, 9.774, 5.721], [4.623, 2.34, 11.507], [2.396, 0.855, 11.118], [7.822, 6.814, 9.898], [7.054, 9.508, 6.163], [6.554, 6.96, 10.832], [8.173, 2.81, 9.124], [7.526, 8.237, 14.747], [3.577, 5.791, 7.096], [3.44, 2.769, 14.274], [9.646, 9.429, 8.028], [1.666, 3.479, 5.169], [8.907, 8.062, 10.046], [0.365, 2.667, 7.267], [0.926, 5.144, 10.46], [3.586, 5.614, 11.148], [6.63, 6.561, 6.899], [2.725, 1.775, 6.79], [2.504, 6.864, 6.496], [7.392, 6.573, 8.343], [3.009, 2.345, 11.378], [10.272, 0.832, 11.134], [8.257, 3.883, 13.238], [6.426, 0.661, 8.471], [5.599, 0.616, 9.832], [9.936, 4.555, 10.711], [10.016, 9.482, 6.46], [9.395, 3.806, 5.396], [9.563, 3.199, 9.864], [8.765, 5.555, 10.281], [4.497, 1.58, 14.158], [0.58, 0.2, 6.277], [6.873, 4.462, 12.752], [1.262, 1.297, 7.28], [8.175, 3.65, 7.709], [7.003, 2.709, 5.47], [6.966, 2.874, 10.3], [2.621, 3.323, 10.165], [0.353, 3.848, 6.12], [1.536, 0.612, 8.709], [5.041, 6.431, 7.187], [3.808, 4.285, 14.709], [3.737, 4.37, 6.35], [2.972, 8.262, 14.869], [5.783, 1.675, 5.779], [3.136, 2.977, 5.785], [9.676, 4.231, 12.324], [4.432, 2.27, 5.052], [3.198, 7.345, 16.228], [7.929, 3.869, 6.122], [2.565, 4.984, 10.089], [1.075, 0.329, 10.288], [6.676, 9.743, 7.736], [6.801, 7.912, 5.994], [5.627, 1.62, 7.413], [6.175, 0.134, 5.337], [2.227, 2.372, 15.348], [0.434, 5.36, 6.737], [0.163, 8.031, 6.044], [10.243, 8.501, 9.228], [0.786, 9.22, 10.245], [6.941, 4.125, 19.696], [7.37, 9.908, 14.772], [0.928, 6.899, 6.95], [2.892, 5.455, 8.527], [7.207, 5.324, 6.012], [6.002, 1.712, 10.986], [10.455, 8.463, 15.057], [3.97, 8.041, 13.633], [1.386, 8.096, 14.404], [10.371, 2.716, 18.459], [1.588, 0.194, 21.935], [10.332, 8.3, 23.945], [6.894, 9.288, 19.918], [6.818, 7.894, 18.392], [3.335, 1.611, 22.419], [10.343, 9.36, 20.013], [10.305, 2.027, 16.417], [6.837, 0.241, 23.89], [4.879, 1.325, 18.399], [10.333, 6.86, 22.422], [5.116, 9.088, 18.129], [3.352, 4.108, 20.234], [8.665, 5.254, 19.764], [5.084, 7.974, 22.132], [6.9, 2.055, 16.557], [1.588, 10.486, 19.832], [8.591, 1.595, 18.472], [5.085, 9.447, 23.52], [8.596, 5.446, 21.936], [3.335, 0.242, 23.892], [8.582, 7.972, 22.134], [3.338, 2.677, 18.85], [3.276, 1.32, 20.357], [10.416, 4.096, 20.022], [6.831, 8.3, 23.948], [5.084, 2.726, 22.128], [6.836, 5.49, 23.891], [5.085, 4.197, 23.519], [1.62, 5.283, 19.848], [10.344, 10.094, 15.159], [10.338, 5.491, 23.895], [3.335, 5.492, 23.893], [3.336, 8.302, 23.946], [8.596, 0.194, 21.936], [1.587, 5.444, 21.936], [10.337, 0.24, 23.893], [10.411, 7.978, 18.541], [4.877, 3.862, 18.186], [8.585, 2.723, 22.133], [3.379, 6.645, 20.189], [1.587, 9.265, 18.042], [10.326, 7.707, 16.478], [1.584, 7.972, 22.135], [8.638, 9.426, 18.022], [3.401, 7.894, 18.431], [3.333, 6.862, 22.421], [6.832, 6.861, 22.422], [1.585, 9.447, 23.521], [6.834, 6.619, 20.195], [10.408, 1.383, 20.207], [0.67, 5.018, 15.589], [5.09, 0.198, 21.935], [10.337, 3.05, 23.943], [8.585, 9.446, 23.521], [6.833, 3.051, 23.945], [1.588, 2.723, 22.132], [1.587, 4.196, 23.52], [8.58, 0.047, 19.808], [3.337, 3.05, 23.945], [1.623, 6.633, 18.303], [5.149, 5.266, 19.783], [6.834, 1.613, 22.42], [10.396, 6.647, 20.238], [9.058, 4.236, 17.925], [8.588, 4.196, 23.52], [5.109, 10.384, 19.805], [6.765, 1.309, 20.214], [6.558, 2.52, 18.381], [10.336, 1.61, 22.419], [5.086, 5.447, 21.934], [5.108, 6.602, 18.257], [9.116, 7.961, 14.241], [6.502, 7.829, 13.609], [8.656, 6.762, 18.367], [9.134, 5.751, 16.294], [1.804, 3.942, 18.15], [2.475, 2.847, 12.869], [3.316, 9.309, 19.94], [8.481, 0.701, 16.353], [3.256, 9.822, 15.303], [8.709, 2.255, 13.522], [0.26, 3.269, 14.494], [1.703, 1.405, 18.309], [2.621, 5.174, 16.325], [8.725, 4.442, 14.688], [5.37, 6.171, 12.388], [1.639, 0.468, 16.288], [6.666, 0.76, 12.145], [8.763, 0.372, 12.549], [5.189, 10.081, 13.869], [7.343, 7.539, 16.215]]}, "structure_after_r2SCAN": {"cell_angstrom": [10.5, 10.5, 29.0], "elements": "O O O O O Si Si O Si Si Si Si O O O O O O Si O O O Si O Si Si O Si Si O O O O O O Si O O O O Si O O O O Si Si Si O O O Si Si Si O O O O O O O Si O O O Si O O Si Si O O Hf O O O Hf Hf O O O O Hf O O Hf O O Hf O Hf O O O Hf O O O O O Hf Hf O O O O O O O Hf O O O O O O O Hf Hf Hf Hf O O O O O Hf O O Hf Hf O O Hf Hf O O Hf Hf O Hf Hf O O O O O Ho O O O Ho O O Gd O Ho O Gd Ho O Gd Gd O", "tags": "00011101110100101100001110110011101000110001010010101100001001111000111112211211212111211122221112222112222221121112112221112222221211211211122111111111111111111111", "positions_angstrom": [[0.65, 7.372, 8.505], [7.923, 1.244, 8.734], [8.606, 9.774, 5.721], [4.716, 2.382, 11.464], [2.535, 0.842, 11.095], [7.852, 6.805, 9.882], [7.054, 9.508, 6.163], [6.598, 6.926, 10.827], [8.21, 2.814, 9.081], [7.781, 8.63, 14.462], [3.577, 5.791, 7.096], [3.83, 3.141, 14.075], [9.646, 9.429, 8.028], [1.666, 3.479, 5.169], [8.919, 8.065, 10.044], [0.365, 2.667, 7.267], [0.986, 5.125, 10.417], [3.617, 5.583, 11.138], [6.63, 6.561, 6.899], [2.725, 1.775, 6.79], [2.504, 6.864, 6.496], [7.392, 6.573, 8.343], [3.11, 2.353, 11.308], [10.455, 1.007, 11.107], [8.38, 3.938, 13.206], [6.426, 0.661, 8.471], [5.635, 0.647, 9.853], [9.991, 4.548, 10.593], [10.016, 9.482, 6.46], [9.395, 3.806, 5.396], [9.617, 3.179, 9.785], [8.833, 5.557, 10.193], [4.835, 1.916, 14.093], [0.58, 0.2, 6.277], [6.963, 4.415, 12.726], [1.262, 1.297, 7.28], [8.175, 3.65, 7.709], [7.003, 2.709, 5.47], [6.983, 2.992, 10.19], [2.683, 3.304, 10.097], [0.353, 3.848, 6.12], [1.536, 0.612, 8.709], [5.041, 6.431, 7.187], [4.191, 4.725, 14.188], [3.737, 4.37, 6.35], [3.167, 8.552, 14.403], [5.783, 1.675, 5.779], [3.136, 2.977, 5.785], [9.76, 4.202, 12.192], [4.432, 2.27, 5.052], [3.478, 7.689, 15.776], [7.929, 3.869, 6.122], [2.609, 4.97, 10.065], [1.178, 0.346, 10.282], [6.676, 9.743, 7.736], [6.801, 7.912, 5.994], [5.627, 1.62, 7.413], [6.175, 0.134, 5.337], [2.743, 2.997, 15.329], [0.434, 5.36, 6.737], [0.163, 8.031, 6.044], [10.25, 8.509, 9.23], [0.762, 9.259, 10.269], [7.316, 4.626, 19.213], [7.602, 10.277, 14.608], [0.928, 6.899, 6.95], [2.892, 5.455, 8.527], [7.207, 5.324, 6.012], [6.107, 1.816, 10.912], [10.737, 8.908, 14.612], [4.175, 8.244, 13.205], [1.596, 8.4, 13.916], [10.757, 3.156, 18.029], [1.989, 0.683, 21.416], [10.733, 8.788, 23.426], [7.262, 9.782, 19.451], [7.224, 8.354, 17.964], [3.736, 2.1, 21.9], [10.737, 9.838, 19.524], [10.728, 2.439, 16.011], [7.237, 0.73, 23.371], [5.279, 1.795, 17.898], [10.734, 7.348, 21.903], [5.51, 9.539, 17.645], [3.737, 4.575, 19.72], [9.065, 5.705, 19.306], [5.484, 8.463, 21.612], [7.276, 2.693, 16.099], [1.981, 10.936, 19.34], [8.961, 2.035, 17.972], [5.485, 9.936, 23.001], [8.996, 5.934, 21.417], [3.735, 0.73, 23.372], [8.982, 8.46, 21.615], [3.719, 3.134, 18.339], [3.686, 1.791, 19.849], [10.801, 4.556, 19.582], [7.231, 8.789, 23.429], [5.485, 3.214, 21.609], [7.237, 5.979, 23.372], [5.485, 4.686, 23.0], [1.991, 5.745, 19.362], [10.697, 10.541, 14.694], [10.738, 5.979, 23.376], [3.735, 5.981, 23.374], [3.736, 8.79, 23.427], [8.996, 0.683, 21.417], [1.988, 5.933, 21.417], [10.737, 0.728, 23.374], [10.774, 8.445, 18.067], [5.247, 4.34, 17.709], [8.986, 3.212, 21.614], [3.763, 7.116, 19.688], [1.938, 9.734, 17.534], [10.611, 8.144, 16.021], [1.985, 8.461, 21.616], [9.003, 9.82, 17.596], [3.792, 8.329, 17.932], [3.734, 7.351, 21.902], [7.233, 7.35, 21.903], [1.986, 9.936, 23.002], [7.208, 7.104, 19.714], [10.789, 1.854, 19.718], [1.006, 5.456, 15.163], [5.49, 0.687, 21.416], [10.737, 3.539, 23.424], [8.986, 9.934, 23.002], [7.234, 3.54, 23.425], [1.988, 3.211, 21.612], [1.988, 4.685, 23.001], [8.956, 0.503, 19.303], [3.738, 3.539, 23.426], [1.989, 7.093, 17.837], [5.514, 5.738, 19.282], [7.234, 2.102, 21.901], [10.792, 7.117, 19.76], [9.449, 4.666, 17.508], [8.989, 4.685, 23.001], [5.49, 10.862, 19.297], [7.152, 1.789, 19.72], [6.935, 3.028, 17.924], [10.737, 2.098, 21.9], [5.486, 5.936, 21.415], [5.481, 7.068, 17.778], [9.346, 8.528, 13.787], [6.696, 8.247, 13.383], [9.056, 7.196, 17.944], [9.498, 6.139, 15.913], [2.134, 4.393, 17.724], [2.653, 2.932, 12.811], [3.697, 9.781, 19.403], [8.794, 1.331, 15.81], [3.424, 10.124, 14.806], [8.885, 2.343, 13.593], [0.612, 3.64, 14.114], [2.087, 1.848, 17.861], [2.94, 5.516, 15.889], [9.011, 4.709, 14.488], [5.366, 6.219, 12.402], [1.993, 0.916, 15.862], [6.876, 0.934, 12.045], [8.978, 0.425, 12.482], [5.431, 10.347, 13.563], [7.723, 7.834, 15.866]]}, "notes_on_the_results": {"known_limit": "Where our DFT code holds a lanthanide's 4f shell in the core, it uses pslibrary's PAW files with an added f projector. That projector was set by agreement with VASP, so a repeat in VASP isn't wholly independent. "}, "run_times": ["melt and quench of 2 cells with the learned potential PET-MAD, 64 runs (164 atoms): 2,110 to 5,670 s each on 4 vCPUs (AMD EPYC, Intel Xeon).", "r²SCAN relaxation in VASP, 128 runs (164 atoms): 1,532 to 10,243 s each on 16 vCPUs (AMD EPYC, Intel Xeon).", "HSE06 single point in VASP, 4 runs (164 atoms): 1,679 to 2,540 s each on 16 vCPUs (AMD EPYC, Intel Xeon)."]}